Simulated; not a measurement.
{"formula": "Ta10Al6B", "space_group": "P-31m", "property": "electric field gradients and quadrupole couplings", "method": {"name": "r²SCAN", "program": "dft", "known_error": "In our tests on 74 crystals, 83 quadrupole couplings of various elements lay typically 10% from the measured ones, and within 25% four times in five, though small ones can be far off."}, "notes": ["The gradients are for atoms at rest. Vzz is the tensor's principal value of largest size. A coupling is the size of eQVzz/h, for the isotope's tabulated quadrupole moment Q (Stone, IAEA, INDC(NDS)-0833, 2021). A site's number counts its element's sites in the structure's order.", "Spin–orbit coupling is left out, which can move the gradients at and beside Ta. In our tests it moved some heavy elements' by next to nothing, and Bi's in Bi₂Se₃ by over half."], "caution": "Some of these results are doubtful; see the notes after them.", "structure": {"cell": {"a": 7.794, "c": 5.264}, "sites": [["Ta", "2c", "1/3", "2/3", 0], ["Ta", "2d", "1/3", "2/3", 0.5], ["Ta", "6k", 0.2398, 0, 0.2602], ["Al", "6k", 0.4015, 0, 0.7544], ["B", "1a", 0, 0, 0]], "relaxed_in": "r²SCAN", "starting_structure": "a calculated one from the Materials Project"}, "values": {"sites": {"Ta1": {"Vzz_1e21_V_per_m2": -13.8, "asymmetry": 0.0, "isotope": "181Ta", "quadrupole_coupling_size_MHz": 1060, "highest_NQR_line_MHz": 227}, "Ta2": {"Vzz_1e21_V_per_m2": -10.9, "asymmetry": 0.0, "isotope": "181Ta", "quadrupole_coupling_size_MHz": 839, "highest_NQR_line_MHz": 180}, "Ta3": {"Vzz_1e21_V_per_m2": -7.39, "asymmetry": 0.46, "isotope": "181Ta", "quadrupole_coupling_size_MHz": 567, "highest_NQR_line_MHz": 119}, "Al": {"Vzz_1e21_V_per_m2": -2.14, "asymmetry": 0.87, "Vzz_axis": "at right angles to c", "isotope": "27Al", "quadrupole_coupling_size_MHz": 7.57, "highest_NQR_line_MHz": 2.05}, "B": {"Vzz_1e21_V_per_m2": -0.24, "asymmetry": 0.0, "isotope": "11B", "quadrupole_coupling_size_MHz": 0.233, "highest_NQR_line_MHz": 0.116}}}, "ground_state": {"method": "r²SCAN", "program": "dft", "energy_above_hull_meV_per_atom": 31, "magnetic_order": "none"}, "notes_on_the_results": {"notes": ["By Löwdin's projections, Al's p orbital along the axis of Vzz holds 0.90 electrons, and the two across it 0.82 each on average. These counts move charge from anions to cations, so they compare only between sites with like neighbours, and to about 0.03 electron. In our tests an imbalance of under 0.2 electron followed the gradient poorly.", "At Ta1, Ta2, Ta3 and B, a coarser mesh of k-points may change the gradient by up to a quarter, or by 0.04 × 10²¹ V/m² where it is small.", "Where the asymmetry is near 1, Vzz's sign and axis say little."]}, "run_times": {"this_property": ["r²SCAN single point with electric field gradients, 2 runs (17 atoms): 11 s (768 k-points) and 11 s (490 k-points) on 16 vCPUs (AMD EPYC).", "r²SCAN single point (17 atoms, 490 k-points): 15 s on 16 vCPUs (AMD EPYC).", "Together these used 9.9 vCPU-minutes."]}}